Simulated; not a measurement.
{"formula": "Pd2SbTe2", "space_group": "C2/m", "property": "plasma frequency and Fermi velocity", "method": {"name": "r²SCAN", "program": "The DFT code and BoltzTraP2 26.3.1", "known_error": "In our tests on 28 metals, its plasma frequencies missed the measured ones by 13% in the median and were mostly too high, most of all in the magnets Fe and FeSn, at 1.7 and 2.6 times the measured."}, "notes": ["BoltzTraP2 interpolated the bands from 1320 irreducible k-points. The sums over the Fermi surface are at 300 K, without spin–orbit coupling. The plasma frequency is Drude's, unscreened. All electrons are taken to have one mean free path λ, which isn't calculated. Correlations that make electrons heavier are left out."], "caution": "The crystal's structure or ground state is in some doubt; see the notes after the results.", "values": {"plasma_frequency_eV": 5.64, "rms_fermi_velocity_1e5_m_per_s": 7.66, "resistivity_times_mean_free_path_1e-16_ohm_m2": 12.6, "lowest_plasma_frequency_eV": 4.02, "highest_plasma_frequency_eV": 6.57, "resistivity_times_mean_free_path_along_best_axis_1e-16_ohm_m2": 9.53, "resistivity_times_mean_free_path_along_worst_axis_1e-16_ohm_m2": 21.0}, "structure": {"cell": {"a": 7.582, "b": 3.964, "c": 8.239, "beta": 110.7}, "sites": [["Pd", "4i", 0.3751, 0, 0.1725], ["Sb", "2a", 0, 0, 0], ["Te", "4i", 0.2492, 0, 0.6516]], "relaxed_in": "r²SCAN", "starting_structure": "a calculated one from the Alexandria database"}, "ground_state": {"method": "r²SCAN", "program": "dft", "energy_above_hull_meV_per_atom": 111, "magnetic_order": "none"}, "notes_on_the_results": {"notes": ["The plasma frequency is 6.57 eV along b, 6.00 at 3° from c and 4.02 at 3° from the normal to the bc plane, with a root mean square of 5.64. On their own k-mesh, these sums have 0.48 states per eV and atom at the Fermi level.", "The resistivity times λ is 9.53 × 10⁻¹⁶ Ω m² along b, 11.6 at 2° from c and 21.0 at 2° from the normal to the bc plane, with a harmonic mean of 12.6.", "The remaining notes are on the crystal's structure and ground state.", "The crystal lies 111 meV per atom above another structure of this formula, one built by analogy with a form of Ni₂SbTe₂, in space group P6_3/mmc."]}, "run_times": {"this_property": ["r²SCAN single point with band energies (5 atoms, 400 k-points, bands at 184 k-points): 46 s on 4 vCPUs (Intel Xeon).", "r²SCAN single point with band energies, 4 runs (5 atoms, 400 k-points): from 5 s (bands at 466 k-points) to 14 s (bands at 320 k-points) on 16 vCPUs, summing to 37 s.", "BoltzTraP2, band interpolation and Boltzmann transport, 3 runs (5 atoms, 5 bands): from 7 s (184 irreducible k-points) to 12 s (1,320 irreducible k-points) on 4 vCPUs (AMD EPYC), summing to 27 s.", "Together these used 15 vCPU-minutes."]}}